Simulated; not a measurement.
{"formula": "La2Rh2CuGe3", "space_group": "Amm2", "property": "optical response and colour of a metal", "method": {"name": "r²SCAN", "program": "dft", "known_error": "In our tests on 21 metals, its reflectance near 633 nm missed the measured one by 4 percentage points in the median, but by 19 to 28 in copper, TiN and AuAl₂, and in an earlier test by 38 in VN."}, "notes": ["The spectrum is that of independent particles, without local fields or spin–orbit coupling. The free electrons' damping isn't calculated, but taken as 0.1 eV. The transitions between bands are smeared by 0.1 eV, and their lifetimes, which would smooth peaks and dips, are left out.", "A reflectance is a flat surface's at normal incidence, and the colour is that of its mirror reflection in daylight. They and ε are means over polarisations. The film is free-standing and has that mean ε, and the sunlight is AM1.5G. The sphere is far smaller than the wavelength, and a value for a range is a mean over photon energy.", "r²SCAN misplaces the f levels of La, so the transitions from or to them are unreliable.", "The lowest plasmon is taken as the first energy at which ε₁ rises through zero with an ε₂ under 2, or under 5 if that zero is sharp. The strongest peak of energy loss can lie far higher. Over 8 eV ε₁ often grazes zero, so the plasmon can be many eV wide, and another zero could have counted. Its energy hasn't been tested against measurement."], "structure": {"cell": {"a": 4.208, "b": 4.226, "c": 17.781}, "sites": [["La", "2a", 0, 0, 0], ["La", "2b", 0.5, 0, 0.2108], ["Rh", "2a", 0, 0, 0.3539], ["Rh", "2b", 0.5, 0, 0.8543], ["Cu", "2a", 0, 0, 0.639], ["Ge", "2a", 0, 0, 0.779], ["Ge", "2b", 0.5, 0, 0.4273], ["Ge", "2b", 0.5, 0, 0.5744]], "relaxed_in": "r²SCAN", "starting_structure": "a calculated one, made by putting other elements into a structure from the Materials Project or the Crystallography Open Database and relaxing it with the learned potential PET-OMat"}, "values": {"unscreened_plasma_energy_of_free_electrons_eV": 3.26, "least_unscreened_plasma_energy_over_polarisations_eV": 2.47, "polarisation_of_plasmon_and_onset": "along c", "lowest_plasmon_eV": 14.66, "interband_onset_eV": null, "reflectance_percent": {"450 nm": 45, "550 nm": 43, "633 nm": 49, "650 nm": 50}, "permittivity_at_633_nm": {"ε1": 1.3, "ε2": 16}, "interband_ε2": {"0.5 eV": 37, "0.75 eV": 25, "1 eV": 23, "1.25 eV": 22, "1.5 eV": 17, "2 eV": 15, "3 eV": 12, "5 eV": 8.7}, "colour_CIELAB": {"L*": 72, "a*": 3, "b*": -1, "C*": 3}, "sunlight_absorbed_by_an_opaque_piece_percent": 49, "daylight_through_a_10_nm_film_percent": 31, "width_of_hyperbolic_range_eV": 0.0, "absorption_of_a_small_sphere_in_water_um2_per_um3": {"400 to 700 nm": 16, "700 to 1350 nm": 6.4}, "mean_interband_ε2_from_800_to_2500_nm": 23}, "ground_state": {"method": "r²SCAN", "program": "dft", "energy_above_hull_meV_per_atom": 0, "magnetic_order": "none"}, "notes_on_the_results": {"notes": ["The free electrons' plasma energy is 3.26 eV (3.0 along a, 2.5 along b and 4.1 along c). The plasmon is given for light polarised along c, where the crystal conducts best. That polarisation's ε₁ first rises through zero at 1.50 eV, but with an ε₂ of 14 that is too damped to count as a plasmon. The lowest zero that is sharp, or has little loss, is the plasmon at 14.66 eV.", "For light polarised along c, the ε₂ of the transitions between bands is already over 1 at 0.3 eV, the lowest energy that is looked at, so no onset is given. A clear window, in which it stays under 1 just above the plasmon, is looked for only where the plasmon lies under 5 eV.", "At 633 nm, by axis, ε is 5.0 + 14i along a, 1.5 + 18i along b and −2.6 + 15i along c. Depending on the polarisation, it reflects 44% along a, 51% along b and 52% along c, a contrast of 9 points by the unrounded values.", "The absorption of a small sphere of it in water has no strong, clear peak between 0.5 and 5 eV, but rises to 53 μm² per μm³ by 5 eV. The sphere's plasmon needs ε₁ near −3.5 and a small ε₂.", "From 0.44 eV to 1.50 eV, ε₁ is negative for one polarisation and positive for another, and that is the widest of several such stretches. But to count as hyperbolic it has to be larger in size than ε₂ in both, and no such range is 0.05 eV wide. Within that stretch it comes nearest at 0.66 eV, where ε is −3.3 + 27i along a, 16 + 25i along b and −48 + 42i along c."]}, "run_times": {"this_property": ["r²SCAN single point with independent-particle optics (8 atoms, 384 k-points, 80 empty bands): 53 min on 4 vCPUs (AMD EPYC)."]}}